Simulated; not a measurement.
{"formula": "GaP", "space_group": "F-43m", "property": "the optical frequencies, with the atoms that move in each", "method": {"name": "lattice dynamics at Γ, starting from the crystal as relaxed in OFR2", "program": "VASP 6.6.1", "run_in": "OFR2", "as_run": ["VASP calculated the vibrations at Γ from displacements in OFR2, for the relaxed crystal."], "in_general": "The harmonic frequencies at the zone centre of the primitive cell are calculated in the ground state's own method and magnetic order, for a metal or an insulator. They leave out the longitudinal shift, anharmonicity and the rest of the zone, so they can't show that a crystal is stable. Against 15 or more crystals' measurements, r²SCAN's and HSE06's highest frequency was typically 2 or 3% off, more if soft. Our DFT code gives the force constants, or VASP the forces on displaced atoms, from which our own scripts take them. The scripts impose the crystal's symmetry and the acoustic sum rule, and find the modes."}, "notes": ["VASP calculated the vibrations at Γ from displacements in OFR2, for the relaxed crystal."], "values": {"lowest_optical_vibration_at_Γ_in_cm⁻¹": 358, "highest_vibration_at_Γ_without_the_longitudinal_shift_in_cm⁻¹": 358}, "structure": {"cell": {"a": 5.439}, "sites": [["Ga", "4a", 0, 0, 0], ["P", "4c", 0.25, 0.25, 0.25]], "relaxed_in": "OFR2", "starting_structure": "a measured one from the Crystallography Open Database"}, "notes_on_the_results": {"notes": ["Optical vibrations at Γ in cm⁻¹: 358 (×3). Its kinetic energy is 69% P and 31% Ga. In a polar crystal these are the transverse frequencies.", "Each element's frequency in cm⁻¹, if one of its atoms moved in every primitive cell, all in step, with the other atoms held, as a root mean square over sites and directions: Ga 199 and P 298. That leaves out the forces between an atom and its own copies, the nearest 3.8 Å away, so an atom that moved alone could be far faster. The root mean square of all the frequencies at Γ, with the three acoustic ones as zero, is 253 cm⁻¹."]}, "run_times": {"this_calculation": ["VASP, OFR2 forces in one displaced cell for Γ phonons, 4 runs (2 atoms, 7×7×7 k-mesh): 22 to 30 s each on 16 vCPUs (AMD EPYC), summing to 1.8 min."]}}